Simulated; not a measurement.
{"formula": "Y3CoAl3Sn2", "space_group": "P-62m", "property": "magnetic ground state among collinear orders", "method": {"name": "r²SCAN", "program": "dft", "known_error": "On metals of V to Ni other than oxides and halides in our tests, it told rightly whether a magnet has a net moment or is an antiferromagnet in 82 of 96, made strong magnets' net moments 14% too large on average, and gave moments to 13 of 22 that have no magnetic order. Its competing phases and elements may have used any of our builds. Put on one zero, their energies agreed within 0.13 meV per atom in nine of ten, but about one magnetic run in fifty ended in another state."}, "notes": ["The moments are spins alone, and a site's is that within a sphere whose radius is about 0.4 of its atom's shortest bond.", "The values with spin–orbit coupling rest on a further run, with no atom moved and the spins started along c. All the others leave it out.", "r²SCAN puts the magnetic metals Cr, Fe and Co too low in energy beside many of their compounds, so one that has been made can seem unstable, most of all where that element is among its competing phases.", "Plain r²SCAN's moments in the antiferromagnetic metals that we tested were about right where the measured ones are large, but 1 to 2 μB too high where those are about 2 μB or less. Plain r²SCAN also gives moments, small or large, to many metals that have no magnetic order."], "caution": "Some of these results are doubtful; see the notes after them.", "structure": {"cell": {"a": 7.214, "c": 4.272}, "sites": [["Y", "3f", 0.3834, 0, 0], ["Co", "1a", 0, 0, 0], ["Al", "3g", 0.7842, 0, 0.5], ["Sn", "2d", "1/3", "2/3", 0.5]], "relaxed_in": "r²SCAN", "starting_structure": "a calculated one from the Alexandria database"}, "values": {"magnetic_order": "antiferromagnetic", "kind_of_order_is_decided_in_this_method": false, "net_moment_μB_per_formula_unit": 0.0, "site_moments_μB": {"Co": [0.43, -0.43]}, "with_spin_orbit": {"sizes_of_spin_moments_μB": {"Co": 0.32}}, "without_it_on_the_same_k_points": {"sizes_of_spin_moments_μB": {"Co": 0.33}}, "list_of_orders": [{"order": "no moments", "energy_meV_per_magnetic_atom": -2.8}, {"order": "the ground state's order (spins opposed in all of the Co–Co pairs at 4.27 Å)", "energy_meV_per_magnetic_atom": -2.8}, {"order": "parallel spins", "energy_meV_per_magnetic_atom": 0}]}, "ground_state": {"method": "r²SCAN", "program": "dft", "energy_above_hull_meV_per_atom": 57}, "notes_on_the_results": {"notes": ["By their coarse meshes of k-points, the list's energies can be several meV off.", "The magnetic order is undecided, since the lowest states are too close to rank with confidence. The values are for one of them. Spins are opposed in all of the Co–Co pairs at 4.27 Å. The spins form alternating (001) layers, 4.3 Å apart. DFT often gives a metal weak moments that the real one lacks, so this one's may not be real.", "This is the lowest state found from six collinear starts. The list's distances and energies, per Co, are from rougher runs with fewer k-points, on the structure relaxed from parallel spins. With the full k-points, and relaxed only where that promised a gain, this state lies 1.3 meV per Co below the state without moments. Relaxing this order promised next to no gain, so its structure is the one to which the parallel start relaxed."]}}